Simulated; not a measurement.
{"step": "chd* → cyclo[CH2CHCHCHCHCH]* + H*", "covered_by": "F*, 12 in the cell, or 11.8 a nm²", "abbreviations": {"chd": "1,3-cyclohexadiene, C6H8"}, "face": "Ru(0001)", "about": "Part of a network of reactions for the thermal atomic layer deposition of Ru on itself. The slab was cut from the crystal at rev-vdW-DF2's lattice (a = 2.711, c = 4.276 Å), and is 6.4 Å thick, with its lowest 50% of atoms held. In rev-vdW-DF2's tests of this slab with Cl, CO and an adatom, a finer k-mesh than the energies' moved an energy of adsorption by up to 0.01 eV (0.5%), a wider cell (where the site was the same) by 0.01 eV (0.6%), and more held layers by 0.07 eV (3.3%), where the percentages are of those energies' mean size.", "method": "Plane-wave PAW DFT in our DFT code. rev-vdW-DF2 made the structures and vibrations, from starts that learned potentials proposed, and r²SCAN+rVV10, optB88-vdW and RPBE are single points on those structures. optB88-vdW is close kin to rev-vdW-DF2, so their agreement shows little. RPBE has no dispersion, so it binds large fragments too weakly, to the slab and to each other. A star marks what is adsorbed. Energies are electronic, with no zero-point energy unless they say so. PET-MAD ran with D3 dispersion. The slab is Ru64, with its lowest 32 atoms held, in a cell of 1.02 nm² by 25 Å, with a dipole correction. Its k-mesh is 2×2 shifted for structures and 3×3 shifted for energies, which are extrapolated from a Gaussian smearing of 0.2 eV. Each energy had a search for lower electronic states. rev-vdW-DF2's also tested for a magnet, and the other methods have spin only where it found one. In a bond or a structure the slab's atoms are marked (s) and the layer's (l), and z is from the slab's highest atom under the layer alone. Atoms count as bonded within 1.22 times the sum of their covalent radii plus 0.1 Å, and hollows of different stacking aren't told apart. Wavenumbers are with the slab held still, so by the reduced mass the stretch of a bond to one of its atoms is too low, by up to about half where that atom is much the lighter. The layer is held still too, so the stretch of a heavy atom's bond to one of its light atoms can be several times too low. The layer's copies are spectators, and whatever the equation names is added to them. Every structure has that same count, which stay whole on the slab but are arranged anew, and its energy is taken against the layer alone, as its own search arranged it, which needn't be the lowest way. What is added can squeeze the spectators into the rest of a small cell, which can cost more than on a wide face at this coverage. Only a metal atom that is added, bare or in a complex, may bond to spectators, and not if one of its ligands is their like. Any other bond to one counts as another species, and so as another step. Whether such a layer would form, or last at a process's temperature, isn't tested here. Each reactant and product is at its lowest found, in a cell of its own with the whole layer.", "the_layer_alone_in_rev-vdW-DF2": {"copies_by_their_bonds": {"F to 3 Ru": 8, "F to 1 Ru": 4}}, "search": "The learned potential PET-MAD began 18 scans and 40 guesses with the bonds half made, tried tops in 64 further arrangements of the spectators, and refined the lowest. DFT tried 2 of its lowest paths, and a lower one may exist. Moves between sites, of the spectators too, are taken to be faster than the step.", "known_errors": ["Against 15 barriers of small molecules on Ru, Rh, Ir and NiAl, derived from measurements (three are those of functionals that match molecular beams, one of them RPBE), the mean absolute error was 0.41 eV (46% of the mean size) in rev-vdW-DF2, 0.50 (55%) in r²SCAN+rVV10, 0.35 (39%) in optB88-vdW and 0.16 (18%) in RPBE. On average rev-vdW-DF2 put the 7 from the gas 0.56 eV (77%) too low, the 5 splittings on the surface 0.29 eV (31%) too low and the 3 recombinations 0.28 eV (22%) too high. In rev-vdW-DF2, 29 differences between them of over 0.2 eV (0.87 on average) were 58% off, and 86% had the right sign. So rev-vdW-DF2 missed our pass mark (0.2 eV and 25%, with differences under 50% off and 85% right in sign). RPBE met it. Trends between faces are barely tested. No measured case had a halogen, a precursor or a large ligand, or was on Mo or a silicide.", "That check is of clean faces. Among spectators only two values were checked, water's binding among O on Ru and CO's barrier to burning among O on Rh (with 0.44 of a layer, against the measured 0.5), and the mean absolute error was 0.18 eV (20% of the mean size) in rev-vdW-DF2, 0.33 (37%) in r²SCAN+rVV10, 0.18 (21%) in optB88-vdW and 0.27 (30%) in RPBE. These are too few for a pass.", "A lower arrangement may exist. A fragment that is no step's reactant has seldom had such a start.", "Of 161 random states and tops on covered faces, a search twice as long from another seed found one lower by over 0.1 eV for 29 (18%), by 1.12 eV at most, and only a higher one for 25. It found one for 1 of the 2 that had none.", "In 14 random cases with no spin in the narrower cells, VASP's r²SCAN+rVV10 gave the saddles' heights over their two ends within 0.008 eV of this program's on average (1.0% of their mean size), and 0.04 eV at worst."], "outcome": "The top is a saddle that was converged on DFT's forces, with a negative curvature along its mode. DFT relaxations from its two sides gave the structures before and after it. Those could stop at 0.05 eV/Å, so either may be a shelf and no true minimum.", "top_above_the_reactants_eV": {"covered": {"rev-vdW-DF2": 0.69, "r²SCAN+rVV10": 0.68, "optB88-vdW": 0.78, "RPBE": 1.32, "range": "0.64 eV, 74% of their mean size (0.10 eV without RPBE)"}, "clean": {"rev-vdW-DF2": 0.02, "r²SCAN+rVV10": 0.02, "optB88-vdW": 0.09, "RPBE": 0.1}}, "top_above_the_free_molecule_eV": {"covered": {"rev-vdW-DF2": -0.45, "r²SCAN+rVV10": -0.56, "optB88-vdW": -0.59, "RPBE": 0.89, "range": "1.48 eV, 238% of their mean size (0.14 eV without RPBE)", "signs": "differ, but only by RPBE's"}, "clean": {"rev-vdW-DF2": -2.46, "r²SCAN+rVV10": -2.87, "optB88-vdW": -2.2, "RPBE": -0.62}}, "rates": {"about": "By transition-state theory, at kT/h over the highest in free energy of the top and the two sides, with no tunnelling, diffusion or count of equivalent paths. Where two fragments meet, a constant is per site, and is to be multiplied by both coverages. The adsorbate's atoms vibrate harmonically on a rigid slab, with imaginary modes and those under 50 cm⁻¹ raised to that, which understates the entropy of what is loosely bound. They leave out the layer's own vibrations and the entropy of its arrangements. The products apart have no energy here, so no rise to them is counted.", "°C": [200, 300, 400], "forward": {"rev-vdW-DF2_zero_point_change_to_the_top_eV": -0.15, "rev-vdW-DF2_prefactor_over_the_top_at_300_°C_per_s": "5.6e+11", "log10_rate_constant_per_s": {"rev-vdW-DF2": [5.9, 6.9, 7.7], "r²SCAN+rVV10": [6.0, 7.0, 7.8], "optB88-vdW": [5.0, 6.2, 7.0], "RPBE": [-0.8, 1.4, 3.0], "range": [6.8, 5.6, 4.8], "range_without_RPBE": [1.0, 0.8, 0.8]}}, "from_the_gas": {"about": "Of an ideal gas that is trapped at every collision, and then either leaves or takes this step, on 15 sites a nm². It assumes a free way to where the path begins, which may be a ready hole in the layer, so the real chance may be orders of magnitude lower.", "collisions_per_site_and_s_at_10_Pa": [9000.0, 8200.0, 7600.0], "log10_chance_per_collision_if_the_way_in_is_free": {"rev-vdW-DF2": [0.0, -0.1, -0.2], "r²SCAN+rVV10": [0.0, 0.0, 0.0], "optB88-vdW": [0.0, 0.0, 0.0], "RPBE": [-12.6, -11.0, -9.9], "range": [12.6, 11.0, 9.9], "range_without_RPBE": [0.0, 0.1, 0.2]}}}, "in_rev-vdW-DF2": {"apart": {"chd*": "it lies clear of the slab", "H*": "H to 3 Ru"}, "along_the_path": {"before": {"eV_against_the_top_on_the_structures_mesh": -0.17, "parting_C10–H11_Å": 1.14, "bonded": "no bond to the slab"}, "top": {"eV_against_the_top_on_the_structures_mesh": 0.0, "parting_C10–H11_Å": 1.54, "bonded": "H to 1 Ru"}, "after": {"eV_against_the_top_on_the_structures_mesh": -0.66, "parting_C10–H11_Å": 2.95, "bonded": "H to 3 Ru"}}, "at_the_top": {"bonds_to_the_slab_Å": {"H11–Ru(s)": [1.83]}, "own_bonds_Å": {"C1–C3": 1.42, "C3–C5": 1.37, "C5–C7": 1.47, "C7–C10": 1.5, "C1–C13": 1.39, "C10–C13": 1.42}, "bader_charge_e": 0.69, "bader_charges_e": {"C1": 0.02, "C3": 0.03, "C5": 0.03, "C7": 0.02, "C10": -0.04, "C13": 0.01}, "work_function_eV": {"the_layer_alone": 7.5, "with_it": 5.46}, "wavenumbers_cm-1": "795i 57 77 100 109 148 167 284 359 477 557 577 657 711 818 842 877 964 973 979 992 1003 1032 1087 1115 1160 1176 1192 1302 1322 1348 1411 1447 1496 1578 2820 2989 3027 3093 3100 3112 3116", "to_the_nearest_spectators_Å": ["H12–F(l) 2.10", "H9–F(l) 2.19", "H14–F(l) 2.30"], "structure_Å": "C1 0.00 0.00 4.05; H2 -0.93 0.53 4.23; C3 0.11 -1.36 4.43; H4 -0.76 -1.88 4.83; C5 1.30 -2.01 4.29; H6 1.41 -3.06 4.58; C7 2.49 -1.32 3.76; H8 3.15 -1.08 4.64; H9 3.12 -1.99 3.17; C10 2.25 0.01 3.11; H11 2.05 -0.25 1.61; H12 3.13 0.62 2.90; C13 1.04 0.68 3.42; H14 0.90 1.72 3.12; Ru(s) 2.97 -0.54 0.05; F(l) 4.64 1.65 1.86; F(l) 4.43 -1.22 1.59; F(l) 2.30 2.81 1.67"}}, "notes": ["chd* is bound differently on the clean face (C to 1 Ru (×3); C to 2 Ru; H to 1 Ru), so the two faces' values are of unlike states."], "doubts": ["The barrier to getting through the layer from the gas has no estimate here, and may be what limits this step.", "Some of these results are doubtful; see the notes after them."], "notes_on_the_results": {"doubts": ["chd* has no bond to the surface, but a Bader charge of +0.65 e in rev-vdW-DF2. The energy of such a transfer of charge depends on the cell's area, and these functionals tend to overstate it.", "Past the top one product has yet to bond to the surface. DFT didn't follow the rest of the way, so the barrier may be too low."]}, "run_times": ["a search for a fragment's layers with the learned potential PET-MAD (88 atoms): 1,569 s on 16 vCPUs (AMD EPYC).", "anneals by molecular dynamics, and relaxations with a learned potential, and not DFT (76 atoms): 120 s on one shared H100.", "relaxations with a learned potential, and not DFT (76 atoms): 2 s on one shared H100.", "rev-vdW-DF2 relaxation of a slab in our DFT code, 4 runs (76 atoms): 44 to 110 s each on 16 vCPUs (AMD EPYC).", "rev-vdW-DF2 single point on a slab in our DFT code, with a search for lower electronic states, 4 runs (76 to 90 atoms): 115 to 1,180 s each on 16 vCPUs (AMD EPYC, Intel Xeon).", "a search for a fragment's poses with the learned potential PET-MAD (78 atoms): 195 s on 16 vCPUs (AMD EPYC).", "a search for a step's saddles with the learned potential PET-MAD, 2 runs (78 to 90 atoms): 578 to 855 s each on 16 vCPUs (AMD EPYC).", "a search for a fragment's poses among spectators with the learned potential PET-MAD (90 atoms): 342 s on 16 vCPUs (AMD EPYC).", "rev-vdW-DF2 search for a saddle and its ends in our DFT code, with the learned potential PET-MAD choosing the steps (90 atoms): 1,362 s on 16 vCPUs (AMD EPYC).", "r²SCAN+rVV10 single point on a slab in our DFT code, with a search for lower electronic states, 2 runs (76 to 90 atoms): 130 to 212 s each on 16 vCPUs (AMD EPYC, Intel Xeon).", "optB88-vdW single point on a slab in our DFT code, with a search for lower electronic states, 2 runs (76 to 90 atoms): 132 to 162 s each on 16 vCPUs (Intel Xeon).", "RPBE single point on a slab in our DFT code, with a search for lower electronic states, 2 runs (76 to 90 atoms): 51 to 99 s each on 16 vCPUs (AMD EPYC).", "rev-vdW-DF2 force constants of an adsorbate by finite differences in our DFT code, 3 runs (90 atoms): 680 to 859 s each on 16 vCPUs (Intel Xeon)."]}